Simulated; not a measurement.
{"formula": "La2Cu2O2TeS", "space_group": "P4mm", "property": "point defect", "of": {"defect": "N on Te's site"}, "method": {"name": "HSE06 supercell at one k-point, with the atoms held where r²SCAN left them after a search in PBEsol, and corrected for its size", "program": "VASP 6.6.1, with our DFT code for the band gap and the permittivities, and pydefect 0.10.1 for the correction"}, "notes": ["Charges from +1 to −1 were calculated, in a supercell of 64 atoms whose images lie 11.5 Å apart. There, at one mean-value k-point, away from Γ, VASP relaxed twelve defect structures with PBEsol, and then, with r²SCAN, the best at each charge that the defect held. A relaxation stops, often at its first step in the second functional, once it is predicted to gain under 4 meV more in the first or 8 meV in the second, and that gain is counted. One that runs out of steps may have up to 50 meV left. The size correction (after Kumagai and Oba) uses a static permittivity of 17 to 23 by axis.", "Only the nearest neighbours are listed, so longer bonds may be left out.", "The remaining notes are on the crystal's structure and ground state.", "r²SCAN puts Cu's and Ag's filled d levels too high, so such a compound's gap is typically 0.6 to 1.1 eV too narrow, and can close.", "With spin–orbit coupling a gap in r²SCAN is usually too narrow, so it needn't be nearer the real one than the gap without."], "caution": "Some of these results are doubtful; see the notes after them.", "values": {"host_band_gap_eV": 2.3, "stable_charges": [0, -1], "transition_levels": [{"charges": "0/-1", "above_valence_band_eV": 0.25, "below_conduction_band_eV": 2.05}]}, "structure": {"cell": {"a": 4.075, "c": 9.011}, "sites": [["La", "1a", 0, 0, 0], ["La", "1b", 0.5, 0.5, 0.2725], ["Cu", "2c", 0.5, 0, 0.6798], ["O", "2c", 0.5, 0, 0.1371], ["Te", "1a", 0, 0, 0.488], ["S", "1b", 0.5, 0.5, 0.8194]], "relaxed_in": "r²SCAN", "starting_structure": "a calculated one from the Open Quantum Materials Database"}, "ground_state": {"method": "r²SCAN", "program": "our DFT code", "energy_above_hull_meV_per_atom": 25, "magnetic_order": "none"}, "notes_on_the_results": {"notes": ["VASP then ran HSE06 on three of the defect's structures and on the perfect cell, with the atoms held. Those are the states that were stable in r²SCAN or might become so, and the hybrid hasn't tested any other charge. The valence-band top is the perfect cell's highest level, moved by r²SCAN's step from its k-point to the true top, and the gap of 2.3 eV is HSE06's by our DFT code. These values leave out spin–orbit coupling, which narrows the ground state's gap by 0.13 eV.", "As the Fermi level rises through the gap, the defect's charge goes from 0 to −1. (0/−1) lies 0.25 eV above the valence-band top and 2.05 eV below the conduction-band bottom. No positive state was found to be stable in the gap (though the crossing (+1/0) lies only 0.11 eV inside the valence band).", "Counting from the valence-band top, the study from r²SCAN's energies, in the same gap, has (+1/−1) at 0.33 eV.", "At a charge of −1, it has 3 Cu at 1.85 to 2.04 Å and 3 La at 2.62 to 3.43 Å, where Te had 4 Cu at 2.67 Å and 4 La at 3.47 Å (of which 1 La is now 4.05 Å away and 1 Cu is now 3.38 Å away), and lies 0.7 Å off the site, and one Cu atom has moved 1.7 Å towards the defect's site. At a charge of 0, with one unpaired electron and 45% of the atoms' spin on one N, it has 4 Cu at 1.86 to 2.07 Å, where Te had 4 Cu at 2.67 Å and 4 La at 3.47 Å (of which 4 La are now 4.12 to 4.26 Å away), and lies 1.1 Å off the site, and 3 Cu atoms have moved 0.7 to 0.9 Å off their sites.", "Much of the conduction-band bottom lies on La, whose 4f levels r²SCAN misplaces, so the defect's levels are less sure than usual."], "on_the_method": {"known_error": "Only two deep acceptors' levels were checked, which were 0.06 and 0.13 eV deeper than measured."}}, "run_times": {"this_property": ["Our DFT code, r²SCAN single point (8 atoms, 64 k-points): 10 s on 4 vCPUs (AMD EPYC).", "Our DFT code, HSE06 single point with band energies (8 atoms, 64 k-points, bands at 1 k-point): 45 s on 16 vCPUs (AMD EPYC).", "Our DFT code, r²SCAN single point with band energies (8 atoms, 128 k-points, bands at 4 k-points): 12 s on 4 vCPUs (AMD EPYC).", "Our DFT code, r²SCAN DFPT Γ-point phonons, permittivity and Born charges with their ground state (8 atoms, 100 k-points, 324-point k-mesh for the density and further k-points of its own for the field's response): 37 s on 16 vCPUs (AMD EPYC).", "pydefect, finite-size charge corrections, 12 runs: 1 to 3 s each on 4 vCPUs, summing to 24 s.", "Its runs, timed or not, include those on the perfect crystal, and the semilocal search for the defect's structures."]}}